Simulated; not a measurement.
{"formula": "Mg3Ir", "space_group": "P6_3cm", "property": "phonon-limited electrical resistivity", "method": {"name": "Harmonic phonons and their coupling to the electrons by linear response in r²SCAN, without spin–orbit coupling, and then the Boltzmann equation, whose result our own script scales to the converged plasma energy", "program": "dft", "known_error": "In our tests it gave 0.35 to 1.6 times the measured resistivities of 37 compounds, and typically 0.85 times."}, "notes": ["The mesh of phonons stands for a supercell 16 Å wide. The electrons' smearing of 0.4 eV, with which the phonons were calculated, can hide a weak charge-density wave. For the sums over the Fermi surface, the phonons and their coupling were interpolated onto a much denser mesh.", "The resistivity that is given without an axis is the inverse of the conductivity's mean over directions, the mean free path is a mean too, and the plasma energy a root mean square.", "Spin–orbit coupling is left out, which may matter with Ir.", "In our tests on 20 superconductors, λ in r²SCAN was typically 1.5 times the value inferred from experiment."], "caution": "Some of these results are doubtful; see the notes after them.", "values": {"resistivity_300K_microohm_cm": 13, "resistivity_by_axis_300K_microohm_cm": {"a": 12, "c": 13}, "resistivity_rise_300K_percent_per_K": 0.36, "resistivity_77K_microohm_cm": 2.2, "resistivity_of_8nm_wire_along_best_of_three_axes_300K_microohm_cm": 21, "current_weighted_mean_free_path_300K_nm": 16, "drude_lifetime_300K_fs": 19, "electronic_thermal_conductivity_by_wiedemann_franz_300K_W_per_m_K": 58, "plasma_energy_eV": 4.5, "plasma_energy_by_axis_eV": {"a": 4.5, "c": 4.4}, "root_mean_square_fermi_speed_1e6_m_per_s": 0.65, "states_of_both_spins_at_fermi_level_per_eV_per_atom": 0.33, "electron_phonon_coupling_lambda": 0.23, "transport_electron_phonon_coupling": 0.23, "phonon_energy_below_which_half_of_the_transport_coupling_lies_meV": 12, "phonon_energy_below_which_half_of_the_resistivity_at_77K_lies_meV": 9.7}, "structure": {"cell": {"a": 7.856, "c": 8.204}, "sites": [["Mg", "2a", 0, 0, 0], ["Mg", "4b", "1/3", "2/3", 0.1095], ["Mg", "6c", 0.2872, 0, 0.2368], ["Mg", "6c", 0.3714, 0, 0.8961], ["Ir", "6c", 0.3282, 0, 0.567]], "relaxed_in": "r²SCAN", "starting_structure": "a calculated one from the Materials Project"}, "ground_state": {"method": "r²SCAN", "program": "dft", "energy_above_hull_meV_per_atom": 0, "magnetic_order": "none"}, "notes_on_the_results": {"notes": ["In μΩ cm, the resistivity is 1207 times the transport coupling, λ_tr, over the square of the plasma energy in eV, times 0.95 for how fully 300 K excites the phonons, and times 0.97 for the rest: the current favours the states that scatter least, and the bands change within kT of the Fermi level. The rise with temperature and the value at 77 K are by Ziman's formula, which at 77 K lay 10 to 80% above the full Boltzmann equation in our tests.", "The wire is a square one along c, the best of three directions at right angles, whose walls scatter every electron diffusely. Wires in other directions may differ: in our two tests on cubic metals, they gave up to 7% more in NiAl, and about twice as much in ReO₃.", "The mean free path isn't scaled to the converged plasma energy, and its convergence with the mesh for the Fermi surface wasn't checked. With an eighth of the points on the mesh for the Fermi surface, the resistivity comes out within 1%, and the wire's differs by 2%. The full mesh's density of states is within 3% of the converged one. The phonons' own mesh wasn't refined."]}, "run_times": {"this_property": ["r²SCAN single point (24 atoms, 3×3×3 k-mesh): 18 s on 4 vCPUs (Intel Xeon).", "r²SCAN single point (24 atoms, 294 k-points): 11 s on 16 vCPUs (AMD EPYC).", "r²SCAN relaxation (24 atoms, 5×5×5 k-mesh, 2 steps): 12 s on 16 vCPUs (Intel Xeon).", "r²SCAN DFPT electron–phonon coupling with its ground state, Boltzmann resistivity and Eliashberg equations (24 atoms, 4×4×4 k-mesh, 2×2×2 q-mesh, 12×12×12 fine k- and q-mesh): 29 min on 60 vCPUs (Intel Xeon).", "Together these used 29 vCPU-hours."]}}